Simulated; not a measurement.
{"what": "The least recoil energy that knocks HCl off a surface, as in sputtering and in the ion step of plasma atomic layer etching", "surface": "α-cristobalite SiO₂(101) with 4.9 single silanols per nm², then modified (added HCl: 6 in the cell, or 3.7 per nm²)", "kick": "It's given to the group HCl, led by its Cl, along the outward normal.", "series": "Other records change the material, its ending, the modifier, its coverage, the kicked atoms or the angle.", "method": "Born–Oppenheimer molecular dynamics in plane-wave PAW DFT, with r²SCAN in VASP, a cutoff of 400 eV and no dipole correction. It has Γ alone, Gaussian smearing of 0.08 eV, whose free energy it follows, and the PAW files Cl, H, O and Si.", "search": "The kicked atoms are given one common velocity, and the rest start still, at 0 K. Velocity Verlet moves them on VASP's forces, with no thermostat and a time step that keeps each move under about 0.1 Å. As bonds stretch, the electrons are solved again from spin-polarised starts, and a lower state is taken. A trial near the threshold then goes back to about where that state became the lower. The energy that it still gains is added to the outward motion of the kicked atoms and their ligands. A trial ends once the leading atom has turned back, or has come clear, with whatever it carries, by 2.5 Å more than the covalent radii's sum and at least 4 Å, or by 0.8 Å less once it's over the whole slab and pulled by under 0.2 eV/Å. One that does neither in 1.6 ps or 700 steps, or that nears the slab's next image, counts as not leaving. One that is clear counts as leaving if it has energy to spare. That is its kinetic energy along the normal, less the binding that remains and the numerical drift of the total energy, of which a hot molecule, or one with atoms that weren't kicked, is charged only its rise's share. The binding comes from the slab and the fragment calculated apart, each neutral and as it stands. Kicks are tried until one that takes it off and one that doesn't lie within 6%. That assumes that a stronger kick never does less, which can fail where the atom runs into others or can take them with it. Where that seemed likely, a weaker kick was tried too.", "limits": "This is one site and one direction, and counts only the first flight. What leaves is taken to be neutral, and the electrons stay in their lowest state that was found. Their total spin is free to change, which a real flight may be too quick for, and would then cost more. There are no vibrations, which would spread the threshold, and no spin–orbit coupling, which would lower it for a heavy open-shell atom. It isn't the ion energy at which sputtering begins, since an ion passes on only part of its energy, and that has to be turned outwards.", "check_against_measurements": "Three thresholds in r²SCAN were checked against electron-beam damage. A threshold's largest part is the energy to free an atom, which was checked by 24 elements' cohesive energies, without zero-point or spin–orbit terms. In r²SCAN those are a mean of 0.36 eV (6%) off, and the differences between elements 0.51 eV (25%), of which 94% have the right sign. The three thresholds meet the marks that were set beforehand, and those differences miss theirs, of 20%. Neither check has a surface of this sort, so it's unchecked.", "slab": "Cl₆H₂₂O₆₄Si₃₂, over 163 Å². The slab was cut from the bulk crystal, with two sheets of tetrahedra. Its lowest layers are held at the bulk's places, and their cut bonds are capped with H. Its top was annealed with the learned potential PET-MAD-S 1.6, and r²SCAN+rVV10 then chose among several forms. The modified layer is the lowest, in r²SCAN+rVV10 in our DFT code, of those that learned potentials proposed after 11,211 trial structures. A plasma leaves a layer that is less ordered, and often thicker. Its lattice is r²SCAN+rVV10's, from our DFT code. Its free atoms were relaxed in r²SCAN in VASP, to a largest force of 0.04 eV/Å.", "threshold_in_r²SCAN": {"eV": 0.73, "between_eV": [0.7196, 0.7592], "found": "where the spare energy vanishes, by interpolation", "the_Cl_leaves_just_above_it_as": "HCl", "ratio_to_the_frozen_removal_energy": 0.95}, "the_kicked_atoms": {"about": "In r²SCAN, before the kick. Bonds are judged by distance, up to 1.25 times the covalent radii's sum, but none is counted between a compound's cations, and only one for an H on a non-metal. Bader's charges scatter by about 0.1 e between like atoms.", "kicked_mass_Da": 36.5, "depth_of_the_Cl_under_the_highest_atom_Å": 0.0, "bonds_to_the_rest_Å": "none", "bonds_within_the_group_Å": {"Cl–H": [1.37]}, "nearest_contact": "H–Cl, at 1.89 Å. With no bond by that rule, it may still be held by its charge or by hydrogen bonds.", "Bader_charges_e": {"the_kicked_Cl": -0.48, "the_whole_group": -0.07}, "the_slab's_gap_on_these_k_points_eV": 5.5}, "frozen_removal_energy": {"about": "The energy to take the kicked atoms far away with every atom frozen, theirs and the slab's, as single points on the r²SCAN structure. The slab and the free atoms are each neutral, and each the lowest that a few starting spins led to. The other methods start from r²SCAN's electronic states, and only rVV10 has long-range dispersion. Nothing relaxes, so it's more than a desorption energy.", "eV": {"r²SCAN": 0.77, "r²SCAN+rVV10": 0.86, "PBEsol": 0.86, "RPBE": 0.53, "HSE06": 0.69}, "the_methods": "agree that it costs energy", "spread_eV": 0.33, "spread_%_of_r²SCAN's": 43.3, "moments_in_r²SCAN_μB": {"free HCl": 0, "the slab that is left": 0.0}}, "trials_in_r²SCAN": [{"kick_eV": 0.7196, "outcome": "HCl comes clear, but would fall back", "after_fs": 262, "steps_calculated": 175, "highest_rise_of_the_group's_centre_Å": 3.16, "kinetic_energy_along_the_normal_eV": 0.08, "binding_that_remains_eV": 0.11, "spare_eV": -0.02, "drift_of_the_total_energy_%_of_the_kick": -1.1}, {"kick_eV": 0.7592, "outcome": "HCl leaves", "after_fs": 226, "steps_calculated": 151, "highest_rise_of_the_group's_centre_Å": 3.04, "kinetic_energy_along_the_normal_eV": 0.14, "binding_that_remains_eV": 0.11, "spare_eV": 0.04, "drift_of_the_total_energy_%_of_the_kick": -1.8}, {"kick_eV": 0.8262, "outcome": "HCl leaves", "after_fs": 184, "steps_calculated": 123, "highest_rise_of_the_group's_centre_Å": 2.83, "kinetic_energy_along_the_normal_eV": 0.23, "binding_that_remains_eV": 0.11, "spare_eV": 0.13, "drift_of_the_total_energy_%_of_the_kick": -1.7}, {"kick_eV": 1.377, "outcome": "HCl leaves", "after_fs": 99, "steps_calculated": 66, "highest_rise_of_the_group's_centre_Å": 2.36, "kinetic_energy_along_the_normal_eV": 0.85, "binding_that_remains_eV": 0.13, "spare_eV": 0.72, "drift_of_the_total_energy_%_of_the_kick": -0.5}], "the_slowest_flight_that_left": {"about": "In r²SCAN, after the kick of 0.7592 eV. The rise, the kinetic energy and the pull are along the normal, for the centre of mass of the kicked atoms with any ligands that hung on them, less any that have broken away. Their moment is that within the PAW spheres, which hold only part of it.", "columns": ["fs", "rise_Å", "kinetic_energy_eV", "the_cell's_potential_energy_eV", "pull_back_eV_per_Å", "moment_μB"], "rows": [[26.8, 0.52, 0.66, 0.08, 0.26, 0.0], [55.3, 1.02, 0.51, 0.21, 0.29, 0.0], [86.8, 1.51, 0.38, 0.31, 0.25, 0.0], [124.3, 2.0, 0.28, 0.38, 0.19, 0.0], [169.3, 2.51, 0.2, 0.42, 0.14, 0.0], [221.8, 3.0, 0.14, 0.44, 0.1, 0.0]], "hardest_pull_eV_per_Å": 0.31, "at_a_rise_of_Å": 0.9, "as_HCl_comes_clear": {"angle_from_the_normal_deg": 41, "kinetic_energy_of_its_sideways_motion_eV": 0.1, "kinetic_energy_of_its_rotation_and_vibration_eV": 0.0, "kinetic_energy_of_the_slab_eV": 0.05, "largest_move_of_an_atom_of_the_slab_Å": 0.78}}, "tests_of_the_method": {"The frozen removal energy in r²SCAN on a shifted 2×2 mesh": {"eV": 0.77, "difference_eV": 0.0, "difference_%": 0.0}}, "structure": {"about": "In Å, with atoms counted from 0.", "cell": [[12.857, 0.0, 0.0], [-2.052, 12.692, 0.0], [0.0, 0.0, 24.4]], "symbols": ["O", "O", "O", "O", "Si", "Si", "Si", "Si", "O", "O", "O", "O", "Si", "Si", "Si", "Si", "O", "O", "O", "O", "O", "O", "O", "O", "Si", "Si", "Si", "Si", "O", "O", "O", "O", "H", "H", "H", "H", "H", "H", "H", "H", "Si", "Si", "O", "O", "O", "O", "O", "O", "O", "O", "Si", "Si", "O", "O", "Si", "Si", "O", "O", "O", "O", "Si", "Si", "O", "O", "Si", "Si", "O", "O", "O", "O", "H", "H", "H", "Si", "Si", "O", "O", "O", "O", "O", "O", "O", "Si", "O", "Si", "Si", "O", "O", "O", "Si", "Si", "O", "O", "O", "Cl", "H", "Cl", "H", "H", "H", "Cl", "O", "O", "H", "Cl", "H", "Cl", "O", "Si", "O", "O", "Si", "O", "O", "Si", "O", "O", "O", "H", "H", "Cl", "H", "H", "H"], "positions": [[7.535, 10.621, 3.332], [5.86, 1.102, 3.332], [11.262, 7.448, 3.332], [2.133, 4.275, 3.332], [8.264, 12.061, 3.355], [6.589, 2.542, 3.355], [-0.866, 8.888, 3.355], [2.862, 5.715, 3.355], [9.266, 0.518, 3.774], [5.539, 3.691, 3.774], [10.942, 10.037, 3.774], [1.812, 6.864, 3.774], [3.929, 9.813, 3.843], [2.254, 0.294, 3.843], [7.656, 6.64, 3.843], [11.383, 3.467, 3.843], [5.402, 9.162, 3.898], [1.675, 12.335, 3.898], [9.129, 5.989, 3.898], [0.0, 2.816, 3.898], [4.058, 11.358, 4.29], [2.383, 1.84, 4.29], [7.785, 8.186, 4.29], [11.512, 5.013, 4.29], [6.907, 9.536, 4.345], [5.232, 0.017, 4.345], [10.634, 6.363, 4.345], [1.505, 3.19, 4.345], [9.48, 12.096, 4.414], [7.806, 2.577, 4.414], [0.351, 8.923, 4.414], [4.078, 5.75, 4.414], [8.755, 12.333, 2.0], [7.08, 2.814, 2.0], [-0.375, 9.16, 2.0], [3.353, 5.987, 2.0], [3.405, 9.703, 2.474], [1.73, 0.184, 2.474], [7.132, 6.53, 2.474], [10.859, 3.357, 2.474], [9.103, 1.719, 4.843], [5.377, 4.889, 4.851], [2.953, 9.022, 4.864], [-0.778, 12.197, 4.865], [6.889, 10.117, 5.852], [5.264, 0.65, 5.843], [8.911, 1.118, 6.326], [5.21, 4.281, 6.34], [5.789, 8.453, 7.607], [2.033, 11.643, 7.389], [6.491, 9.886, 7.394], [4.812, 0.388, 7.374], [5.453, 11.022, 7.869], [3.767, 1.503, 7.888], [9.608, 1.259, 7.779], [5.887, 4.408, 7.807], [11.072, 0.579, 7.748], [7.362, 3.754, 7.806], [2.368, 9.188, 8.151], [-1.424, 12.308, 8.167], [5.067, 7.251, 8.389], [1.42, 10.48, 8.306], [7.81, 10.002, 8.311], [6.066, 0.418, 8.392], [5.307, 12.275, 8.874], [3.612, 2.773, 8.878], [8.662, 0.523, 8.847], [4.971, 3.628, 8.874], [4.88, 7.656, 9.963], [5.155, 11.685, 10.392], [5.848, 10.335, 10.827], [7.515, 12.798, 12.075], [5.61, 8.665, 10.671], [3.703, -4.623, 4.833], [-0.025, -1.457, 4.845], [-2.449, 2.673, 4.865], [-6.18, 5.85, 4.865], [1.498, 3.775, 5.851], [-0.146, -5.727, 5.87], [3.516, -5.225, 6.312], [-0.188, -2.09, 6.321], [-3.399, 5.268, 7.4], [-0.6, -5.996, 7.407], [-1.631, -4.871, 7.946], [4.219, -5.055, 7.752], [0.515, -1.94, 7.771], [5.672, -5.758, 7.743], [1.997, -2.58, 7.764], [-6.851, 5.953, 8.246], [-4.012, 4.114, 8.335], [-1.756, -3.557, 8.881], [-0.381, -2.726, 8.849], [-6.67, 9.42, 11.111], [-2.089, -3.894, 10.452], [-4.402, 0.8, 12.479], [-3.653, -3.422, 10.886], [-1.839, -0.896, 11.435], [4.26, 7.073, 10.517], [5.395, 12.308, 11.127], [-1.673, -3.238, 11.05], [1.352, 11.054, 10.242], [-1.227, 15.695, 11.166], [3.239, 2.352, 10.409], [4.21, 4.611, 12.126], [5.033, 3.594, 12.522], [1.799, 2.857, 10.927], [2.999, 5.876, 11.407], [0.343, 2.13, 7.58], [1.072, 3.55, 7.387], [0.059, 4.71, 7.853], [-3.078, 2.81, 8.194], [-0.325, 0.897, 8.362], [2.366, 3.642, 8.339], [0.626, -5.995, 8.468], [-0.063, 5.945, 8.886], [3.234, -5.737, 8.812], [-0.455, 1.256, 9.954], [-0.024, 5.402, 10.437], [0.261, 2.26, 10.695], [0.71, 5.826, 10.939], [-4.054, 4.716, 10.261], [3.896, 2.573, 11.117], [-0.911, 0.551, 10.525], [-1.552, 16.603, 10.879]], "held_atoms": [0, 1, 2, 3, 4, 5, 6, 7, 8, 9, 10, 11, 12, 13, 14, 15, 16, 17, 18, 19, 20, 21, 22, 23, 24, 25, 26, 27, 28, 29, 30, 31, 32, 33, 34, 35, 36, 37, 38, 39], "kicked_atoms": [104, 103], "direction_of_the_kick": [0, 0, 1], "moves_of_over_0.2_Å_by_the_end_of_the_trial_at_0.7592_eV": {"Cl 94": [0.0, -0.19, 0.08], "H 97": [0.02, -0.23, 0.04], "H 103": [-0.42, -0.05, 2.3], "Cl 104": [-0.95, 0.48, 3.06], "Cl 106": [0.09, -0.48, 0.01], "H 121": [-0.33, 0.7, -0.11]}}, "run_times": ["r²SCAN relaxation in VASP (124 atoms): 795 s on 32 vCPUs (AMD EPYC).", "single point in VASP (r²SCAN), 8 runs (122 to 124 atoms): 63 to 915 s each on 32 vCPUs (AMD EPYC, Intel Xeon).", "single points of a free atom or molecule in VASP, in several spin states (r²SCAN), 5 runs (2 atoms): 40 to 56 s each on 16 vCPUs (AMD EPYC).", "a leg of a r²SCAN trajectory in VASP, 5 runs (124 atoms): 386 to 4,549 s each on 32 vCPUs (AMD EPYC, Intel Xeon).", "single points in VASP (r²SCAN, r²SCAN+rVV10, PBEsol, RPBE), 2 runs (122 to 124 atoms): 149 to 263 s each on 32 vCPUs (AMD EPYC).", "single points of a free atom or molecule in VASP, in several spin states (r²SCAN, r²SCAN+rVV10, PBEsol, RPBE) (2 atoms): 61 s on 16 vCPUs (Intel Xeon).", "r²SCAN single point in VASP, with Bader's charges by critic2 (124 atoms): 150 s on 32 vCPUs (AMD EPYC).", "single points in VASP (r²SCAN, HSE06), 2 runs (122 to 124 atoms): 417 to 529 s each on 32 vCPUs (AMD EPYC, Intel Xeon).", "single points of a free atom or molecule in VASP, in several spin states (r²SCAN, HSE06) (2 atoms): 56 s on 16 vCPUs (Intel Xeon)."]}